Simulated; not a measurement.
{"formula": "Ge5Si11", "space_group": "P1", "property": "large polarons", "method": {"name": "r²SCAN, by Fröhlich's model and Feynman's solution of it, from the band masses, the Born charges and the vibrations at Γ", "program": "dft", "known_error": "In our tests on six simple semiconductors and halides, the electrons' coupling lay within 20% of the value that follows from measurements in five (listed by Devreese, arXiv:cond-mat/0004497) and was half of it in CuCl (whose measured phonon we took from memory), and holes, edges of d or f bands and compounds of Pb, Bi or Po weren't tested."}, "notes": ["Masses are in electron masses, at the polar phonons' energy from each band edge, and α is the Fröhlich coupling. The model leaves out short-range forces, which can trap a carrier whatever its α.", "Here k is in the reciprocal vectors of the cell that is given."], "caution": "Some of these results are doubtful; see the notes after them.", "structure": {"cell": {"a": 6.746, "b": 10.303, "c": 10.304, "alpha": 81.78, "beta": 83.73, "gamma": 70.9}, "sites": [["Ge", "1a", 0, 0, 0], ["Ge", "1a", 0.0012, 0.2508, 0.2502], ["Ge", "1a", 0.0026, 0.8747, 0.3741], ["Ge", "1a", 0.3693, 0.6746, 0.7389], ["Ge", "1a", 0.3714, 0.4253, 0.4812], ["Ge", "1a", 0.3719, 0.0438, 0.6136], ["Ge", "1a", 0.4946, 0.4347, 0.6924], ["Ge", "1a", 0.5025, 0.1852, 0.4356], ["Ge", "1a", 0.8723, 0.7317, 0.5513], ["Ge", "1a", 0.8784, 0.3564, 0.674], ["Si", "1a", 0.0007, 0.6251, 0.1264], ["Si", "1a", 0.0001, 0.375, 0.8794], ["Si", "1a", 0.3711, 0.2931, 0.8656], ["Si", "1a", 0.3738, 0.547, 0.1103], ["Si", "1a", 0.3793, 0.17, 0.2312], ["Si", "1a", 0.3799, 0.7965, 0.3584], ["Si", "1a", 0.379, 0.9192, 0.9876], ["Si", "1a", 0.4967, 0.8105, 0.562], ["Si", "1a", 0.4994, 0.3132, 0.0637], ["Si", "1a", 0.4984, 0.0608, 0.8182], ["Si", "1a", 0.5018, 0.9369, 0.188], ["Si", "1a", 0.502, 0.5654, 0.3093], ["Si", "1a", 0.5016, 0.6868, 0.9424], ["Si", "1a", 0.8707, 0.2367, 0.0467], ["Si", "1a", 0.8692, 0.9836, 0.7971], ["Si", "1a", 0.8729, 0.8577, 0.1716], ["Si", "1a", 0.8732, 0.4874, 0.2966], ["Si", "1a", 0.874, 0.608, 0.9261], ["Si", "1a", 0.878, 0.1089, 0.4239], ["Si", "1a", 0.9922, 0.7503, 0.7564], ["Si", "1a", 0.9958, 0.4991, 0.4983], ["Si", "1a", 0.9956, 0.1209, 0.6269]], "relaxed_in": "r²SCAN", "starting_structure": "a calculated one from the Open Quantum Materials Database"}, "values": {"electron_frohlich_coupling": null, "electron_polaron_binding_meV": null, "electron_polaron_mass_m_e": null, "hole_frohlich_coupling": 0.002, "hole_polaron_binding_meV": 0.033, "hole_polaron_mass_m_e": 0.27, "mean_longitudinal_polar_phonon_meV": 18}, "ground_state": {"method": "r²SCAN", "program": "dft", "energy_above_hull_meV_per_atom": 7, "magnetic_order": "none"}, "notes_on_the_results": {"notes": ["ε∞ is 12.61 and ε₀ is 12.6, and 1/ε∞ − 1/ε₀, as a mean over directions, is 0.000120. The longitudinal polar modes that screen most lie between 11 and 30 meV.", "Electrons, at a point near k = (−0.19, 0.22, 0.41): the conductivity mass is 0.21, and α uses ⟨√m⟩² = 0.30. Summed over the polar modes, α is 0.00, and with a mean phonon of 18 meV the length √(ħ/2mω) is 26.7 Å. The polaron is bound by 0.033 meV, and its mass is 0.21. With the band's anisotropy, the coupling adds to the polaron's mass, to first order, as α = 0.00 would in a round band. By direction and band, the masses run from about 0.19 to 1.0 or more, so one mass stands for them only roughly. The conductivity mass and the polaron's mass are unsure, since they depend on how the band is interpolated and averaged between the calculated directions. None of these numbers for the electrons counts as a value, since their band is so far from a parabola that the conductivity mass may be far too light, and since in r²SCAN another valley at a point near k = (0.41, 0.18, −0.18), or a flat stretch of the band, lies within 0.05 eV of their edge, and the model leaves that out.", "Holes, at Γ: the conductivity mass is 0.27, and α uses ⟨√m⟩² = 0.29, over 3 bands. Summed over the polar modes, α is 0.00, and with a mean phonon of 18 meV the length √(ħ/2mω) is 26.7 Å. The polaron is bound by 0.033 meV, and its mass is 0.27. With the band's anisotropy, the coupling adds to the polaron's mass, to first order, as α = 0.00 would in a round band. By direction and band, the masses run from about 0.082 to 2.1 or more, so one mass stands for them only roughly.", "Each band within 0.12 eV of an edge is calculated out to 0.4 Å⁻¹ from it, and interpolated smoothly between the calculated directions. The conductivity mass is from the carriers' mean squared speed in those bands, by Boltzmann's weights. Their kT is set to two fifths of the phonons' energy, so that a parabolic band's current would be carried at that energy.", "For the coupling and the range of masses, a band is taken as a parabola in each direction, which understates α and the polaron's mass where it flattens further out. Where it doesn't reach the phonons' energy, the parabola is fitted where it comes nearest to that, and is rough. In the coupling, a split-off band counts by its Boltzmann factor at 300 K, or is left out if it's over 0.04 eV away and flat in some direction. A polaron's mass is the conductivity mass times the factor that Feynman's whole solution gives for the ellipsoid that best fits its band.", "With so narrow a calculated gap, ε∞ and a light band's mass can be far off, and the polarons' values with them.", "The remaining notes are on the crystal's structure and ground state.", "At its size, the gap in r²SCAN is typically 20 to 40% too narrow, by our tests, and can be under half the real one."]}, "run_times": {"this_property": ["r²SCAN DFPT Γ-point phonons, permittivity and Born charges with their ground state (32 atoms, 40 k-points, 105-point k-mesh for the density and further k-points of its own for the field's response): 24 min on 16 vCPUs (AMD EPYC).", "r²SCAN single point with band energies, 5 runs (32 atoms, 40 k-points): from 19 s (bands at 15 k-points) to 2.3 min (bands at 393 k-points) on 16 vCPUs, summing to 4.6 min.", "r²SCAN single point with band energies (32 atoms, 40 k-points, bands at 190 k-points): 68 s on 16 vCPUs (Intel Xeon).", "Together these used 7.9 vCPU-hours."]}}